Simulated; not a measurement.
{"formula": "PbVO3Cl", "space_group": "Pnma", "property": "orbital make-up of the electronic states", "method": {"name": "r²SCAN+rVV10, with Löwdin's projections of the states", "program": "our DFT code", "known_error": "In our tests on 61 crystals, our DFT code and VASP agreed within 0.05 eV on a centre and 1 point on a share nine times in ten, but another choice of orbitals often changes a share by 10 to 60% of itself, and typically moves a centre by 0.1 eV, or by 0.3 for an early metal's d and 0.7 for a metal's p."}, "notes": ["Our DFT code projects the states on free atoms' orbitals, made orthogonal by Löwdin's method, and our own script averages over energy, so counts and shares are approximate.", "A shell's centre is the mean energy of the middle 80% of its filled states, over all its element's atoms, and its marks are the means around their 10% and 90% points. Its count includes its share of the bonds, so a formally empty shell has one too.", "What a shell has below the lowest energy that is counted, as in the 2s bands of N, O and F, is left out, so its count can be short.", "Energies are from the valence-band top, and states are counted down to −12 eV, or −17 for Pb 6s. A shell may have gaps between its marks, so its centre is a mean and needn't be a level. Weight in a distant band can pull a mark far out, and the centre too.", "The shares of the highest filled and the lowest empty state are means over any states that are degenerate with them. Those within 0.3 eV can differ, since a flatter band nearby can outweigh that state.", "The rest of the states lies in shells that aren't named, such as most elements' outer s, or in no orbital, as between the atoms. Most metals' empty p shells aren't projected on, so their neighbours' counts and shares take in part of that weight.", "These states are calculated without spin–orbit coupling, which would split Pb 6p.", "The remaining notes are on the crystal's structure and ground state.", "In our tests on thirteen oxides of pentavalent V, the gap in r²SCAN was from 13% narrower than the measured one to 30% wider, and more often wider."], "structure": {"cell": {"a": 10.026, "b": 5.247, "c": 7.093}, "sites": [["Pb", "4c", 0.1743, 0.25, 0.1051], ["V", "4c", 0.0287, 0.25, 0.5684], ["O", "4c", 0.1405, 0.25, 0.7313], ["O", "8d", 0.0894, 0.0061, 0.3875], ["Cl", "4c", 0.3951, 0.25, 0.4461]], "relaxed_in": "r²SCAN+rVV10", "starting_structure": "a calculated one from the Materials Project"}, "values": {"filled_shells": {"Pb 6s": {"electrons_per_atom": 1.9, "centre_eV": -5.18, "lower_mark_eV": -6.8, "upper_mark_eV": -0.4}, "Pb 6p": {"electrons_per_atom": 0.9, "centre_eV": -2.68, "lower_mark_eV": -4.5, "upper_mark_eV": -0.9}, "V 3d": {"electrons_per_atom": 2.9, "centre_eV": -3.56, "lower_mark_eV": -4.6, "upper_mark_eV": -1.8}, "O 2p": {"electrons_per_atom": 4.7, "centre_eV": -2.58, "lower_mark_eV": -4.5, "upper_mark_eV": -0.8}, "Cl 3p": {"electrons_per_atom": 5.4, "centre_eV": -1.35, "lower_mark_eV": -3.6, "upper_mark_eV": -0.3}}, "shares_within_0.3_eV_of_the_valence_band_top_percent": {"Cl 3p": 48, "O 2p": 29, "Pb 6s": 18, "Pb 6p": 3, "V 3d": 2, "the rest": 1}, "shares_within_0.3_eV_of_the_conduction_band_bottom_percent": {"V 3d": 78, "O 2p": 17, "Pb 6p": 3, "Cl 3p": 1, "the rest": 2}, "shares_of_the_highest_filled_state_percent": {"Cl 3p": 52, "O 2p": 22, "Pb 6s": 19, "Pb 6p": 5, "V 3d": 1, "the rest": 1}, "shares_of_the_lowest_empty_state_percent": {"V 3d": 75, "O 2p": 16, "Pb 6p": 5, "the rest": 3}}, "ground_state": {"method": "r²SCAN+rVV10", "program": "our DFT code", "energy_above_hull_meV_per_atom": 0, "magnetic_order": "none"}, "run_times": {"this_property": ["Our DFT code, r²SCAN+rVV10 single point with density of states (24 atoms, 60 k-points, 528-point k-mesh for the density of states): 41 s on 16 vCPUs (AMD EPYC)."]}}